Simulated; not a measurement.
{"formula": "Sr4CaNb3O12", "space_group": "Im-3m", "property": "Bader charges", "method": {"name": "r²SCAN, with Bader's analysis of the density", "program": "our DFT code", "known_error": "In our tests on over 100 crystals, our DFT code's and VASP's mean charges of an element differed by 0.01 e in the median, and by about 0.3 e at most, in perchlorates, where our DFT code's match a calculation with all the electrons."}, "notes": ["A Bader charge is not an oxidation state: in a salt it's usually smaller, and in an alloy it also counts how the atoms share the space.", "Our own script averages the atoms' charges, and gives any maximum of the density on a bond between two like atoms of a non-metal or metalloid to those atoms.", "Electrons between the atoms, as in an electride, count as an atom's unless the density has a maximum there."], "caution": "The crystal's structure or ground state is in some doubt; see the notes after the results.", "values": {"mean_charges_e": {"Sr": 1.65, "Ca": 1.52, "Nb": 2.74, "O": -1.36}, "mean_basin_volumes_Å3": {"Sr": 17.3, "Ca": 9.9, "Nb": 9.1, "O": 14.1}}, "structure": {"cell": {"a": 8.192}, "sites": [["Sr", "8c", 0.25, 0.25, 0.25], ["Ca", "2a", 0, 0, 0], ["Nb", "6b", 0, 0.5, 0.5], ["O", "12d", 0.25, 0, 0.5], ["O", "12e", 0.2663, 0, 0]], "relaxed_in": "r²SCAN", "starting_structure": "a calculated one from the Alexandria database"}, "ground_state": {"method": "r²SCAN", "program": "our DFT code", "energy_above_hull_meV_per_atom": 75, "magnetic_order": "none", "kind_of_order_is_decided_in_this_method": false}, "notes_on_the_results": {"notes": ["The remaining notes are on the crystal's structure and ground state.", "The magnetic order is undecided, since the lowest states are too close to rank with confidence.", "The ground state's Fermi level lies about 0.3 eV above a gap of about 3.2 eV, with 1 electron between them for every 20 atoms. A functional without exact exchange, or a high symmetry, can spread out a carrier that the real crystal traps."]}, "run_times": {"this_property": ["Our DFT code, r²SCAN single point with Bader charges (20 atoms, 7×7×7 k-mesh): 35 s on 4 vCPUs (Intel Xeon)."]}}